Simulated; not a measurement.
{"formula": "LaTiVO6", "space_group": "P3", "property": "refractive index and optical absorption", "method": {"name": "r²SCAN by independent particles, moved to HSE06's gap, without excitons, local fields, phonons or spin–orbit coupling", "program": "dft", "known_error": "In our tests on 54 crystals with direct gaps over 1.2 eV, it missed the refractive index measured below the gap by 3% on average, while Abbe numbers were about a quarter too high, and absorption near the edge was often only half the measured."}, "notes": ["r²SCAN misplaces the f levels of La, so the transitions from or to them are unreliable.", "The onsets share the error of HSE06's gap. In our tests on 35 oxides of early transition metals to which it gave over 4 eV, HSE06's gap was always wider than the measured one, mostly an edge of absorption, by 1.0 eV on average.", "The remaining notes are on the crystal's structure and ground state.", "In our tests on thirteen oxides of pentavalent V, the gap in r²SCAN was from 13% narrower than the measured one to 30% wider, and more often wider."], "values": {"refractive_index_at_long_wavelengths": 2.21, "electronic_permittivity": 4.89, "refractive_index_at_589_nm": 2.3, "refractive_index_at_589_nm_by_polarisation": {"across c": 2.37, "along c": 2.15}, "birefringence_at_long_wavelengths": 0.186, "birefringence_at_589_nm": 0.218, "abbe_number": 19, "onset_of_direct_absorption_at_1_per_μm_eV": 4.2, "onset_above_band_gap_eV": 0.07, "onset_of_direct_absorption_at_10_per_μm_eV": 4.27, "direct_absorption_at_589_nm_per_μm": 0, "efficiency_of_an_ideal_solar_cell_0.5_μm_thick_by_direct_absorption_percent": 0.0}, "structure": {"cell": {"a": 5.074, "c": 5.185}, "sites": [["La", "1a", 0, 0, 0], ["Ti", "1b", "1/3", "2/3", 0.4402], ["V", "1c", "2/3", "1/3", 0.5307], ["O", "3d", 0.3833, 0.0112, 0.6907], ["O", "3d", 0.3832, 0.3724, 0.2756]], "relaxed_in": "r²SCAN", "starting_structure": "a calculated one from the Alexandria database"}, "ground_state": {"method": "r²SCAN", "program": "dft", "energy_above_hull_meV_per_atom": 94, "magnetic_order": "none"}, "notes_on_the_results": {"notes": ["Every transition is moved up by 1.18 eV, which makes the least direct gap 4.16 eV, as in HSE06. The band gap in HSE06 is 4.13 eV, and without phonons nothing is absorbed between the two.", "The transition across r²SCAN's least direct gap, at Γ, is weak: its Kane energy 2|p|²/m is 0.01 eV, as a mean over polarisations (0.00 across c and 0.04 along c). The first transition at that point whose mean Kane energy is 1 eV or more lies 0.34 eV higher.", "The polarisations' onsets lie close together: their spread, from where one reaches 1 per μm to where all do, is 0.03 eV.", "Up to 11 eV, the mean ε₂, smoothed by 0.1 eV, has peaks of 6.4 at 4.5 eV, 5.6 at 6.3 eV, 6.3 at 7.1 eV and 5.9 at 9.5 eV."]}, "run_times": {"this_property": ["HSE06 single point with band energies (9 atoms, 96 k-points, bands at 2 k-points): 15 s on 16 vCPUs (AMD EPYC).", "r²SCAN single point with independent-particle optics (9 atoms, 150 k-points, 75-point k-mesh for the optics, 85 bands, k·p interpolation between the k-points): 30 s on 4 vCPUs (AMD EPYC).", "r²SCAN single point with independent-particle optics (9 atoms, 150 k-points, 1 k-point for the optics, 37 empty bands): 15 s on 4 vCPUs (AMD EPYC).", "Together these used 7.0 vCPU-minutes."]}}